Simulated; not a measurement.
{"formula": "La2Pd4InSb3", "space_group": "P-4m2", "property": "Mössbauer parameters", "of": {"nucleus": "121Sb"}, "method": {"name": "r²SCAN", "program": "dft", "known_error": "In our tests its isomer shifts missed 16 measured ones by 0.5 mm/s on average, and its quadrupole couplings missed 83 measured ones of various elements, three of them Sb's, by 10% in the median."}, "notes": ["The parameters are for atoms at rest. Velocities are for the γ ray of 37.13 keV. The coupling is eQVzz, for the ground level's tabulated quadrupole moment Q of −543 mb (Stone, IAEA, INDC(NDS)-0833, 2021). A site's number counts its element's sites in the structure's order.", "The isomer shift is against InSb, from the density at the nucleus by a straight line that is fitted to the measured shifts of 16 sites. In our tests that line put InSb itself at +0.47 mm/s, and not at zero. How well it ranks similar crystals hasn't been tested.", "Spin–orbit coupling is left out, which can move the gradients at and beside In and Sb. In our tests it moved some heavy elements' by next to nothing, and Bi's in Bi₂Se₃ by over half."], "structure": {"cell": {"a": 4.537, "c": 11.022}, "sites": [["La", "2g", 0, 0.5, 0.2375], ["Pd", "1a", 0, 0, 0], ["Pd", "1b", 0.5, 0.5, 0], ["Pd", "2g", 0, 0.5, 0.6334], ["In", "1c", 0.5, 0.5, 0.5], ["Sb", "1d", 0, 0, 0.5], ["Sb", "2g", 0, 0.5, 0.8692]], "relaxed_in": "r²SCAN", "starting_structure": "a calculated one from the Alexandria database"}, "values": {"sites": {"Sb1": {"isomer_shift_mm_per_s": 0.9, "quadrupole_coupling_mm_per_s": 6.35, "Vzz_1e21_V_per_m2": -14.5, "asymmetry": 0, "Vzz_axis": "along c"}, "Sb2": {"isomer_shift_mm_per_s": 1.86, "quadrupole_coupling_mm_per_s": -1.85, "Vzz_1e21_V_per_m2": 4.22, "asymmetry": 0.79, "Vzz_axis": "along c (towards a neighbouring Pd)"}}, "mean_isomer_shift_mm_per_s": 1.54}, "ground_state": {"method": "r²SCAN", "program": "dft", "energy_above_hull_meV_per_atom": 12, "magnetic_order": "none"}, "notes_on_the_results": {"notes": ["By Löwdin's projections, Sb1's valence shell holds 1.52 s and 3.45 p electrons, of which the p orbital along the axis of Vzz holds 1.28 electrons, and the two across it 1.08 each on average; Sb2's valence shell holds 1.51 s and 3.61 p electrons, of which the p orbital along the axis of Vzz holds 1.17 electrons, and the two across it 1.22 each on average. These counts move charge from anions to cations, so they compare only between sites with like neighbours, and to about 0.03 electron. In our tests an imbalance of under 0.2 electron followed the gradient poorly. In a few test crystals an s electron was worth about −19 mm/s of shift, and a p electron +1."]}, "run_times": {"this_property": ["r²SCAN single point with electric field gradients (10 atoms, 1,690 k-points): 32 s on 16 vCPUs (AMD EPYC).", "r²SCAN single point with electric field gradients (10 atoms, 784 k-points): 70 s on 4 vCPUs (AMD EPYC).", "r²SCAN single point (10 atoms, 384 k-points): 52 s on 4 vCPUs (AMD EPYC).", "Together these used 17 vCPU-minutes."]}}